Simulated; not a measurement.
{"material": "amorphous Cu₅₃Ta₁₆Zr₁₆B₁₅", "family": "amorphous metals", "design": {"base": "Cu", "second": "Zr", "second_percent": 16, "third": "Ta", "third_percent": 16, "fourth": "B", "fourth_percent": 15}, "nominal_atomic_percent": {"B": 15.0, "Cu": 53.0, "Ta": 16.0, "Zr": 16.0}, "method": "One cell of this glass, which learned potentials quenched from the melt and DFT then relaxed. One cell's values scatter about the glass's. So fast a quench leaves more disorder than a real glass has, and the composition may really crystallise or unmix. VASP then calculated the cells in r²SCAN at one k-point, without spin. A cell counts as relaxed if no force is over 0.15 eV/Å. For the moduli, our DFT code relaxed the atoms of this cell further, to a tolerance of 0.01 eV/Å, in r²SCAN at one k-point, at VASP's volume and with spin treated as in VASP. No atom moved by more than 0.04 Å. Our DFT code then relaxed the atoms again under each of six strains, at ±1%. A cell gives no moduli if an atom then moves by over 0.15 Å. One k-point is coarse for a metal, so a finer mesh could move the moduli either way. The moduli are Voigt's averages, an upper bound. Neighbours are counted within the mean of their solid-angle shells (but within 0.4 Å of the sum of their covalent radii for a pair of B or P with B, Si, P or Ge), and their means are over the atoms. The mean bond length averages each kind of bond's median. The formation energy is from the elements' crystals and molecules, whose runs had their own cutoff and k-meshes, with no correction.", "check_against_measurements": {"summary": "Against measurements on amorphous metals, this method's mean error, and its root-mean-square error in a change, were: density 3% high and 9% (31 cases); Young's modulus 9% low and 17% (58 cases, and 2 with no value). Over amorphous materials of all sorts, they were 1% high and 2% for 50 bond lengths, and 1% high and 13% for 53 coordination numbers. No formation energy or thermal conductivity was compared. Magnetisations were compared almost only for alloys rich in Fe, Co and Ni. The spins start parallel, so a dilute alloy can keep a moment here and really be no ferromagnet, as Co₄₅Y₅₅ did, with 0.12 T. Moduli for which DFT relaxed the atoms under strain, as here, weren't compared with measurements. In those that were, a learned potential proposed how the atoms shift, which relaxes them less fully, and so gives stiffer values. So this record's method is probably further below measured moduli, on average, than that comparison shows.", "properties": {"density": {"bar": "missed, with an error in a change of 9%, against a bar of 5.5% and 80% for predicting no change", "least_change_taken_as_resolved": "10%"}, "Young's modulus": {"bar": "unchecked", "least_change_taken_as_resolved": "22%"}}}, "atoms_in_the_cell": {"B": 15, "Cu": 53, "Ta": 16, "Zr": 16}, "density_g_per_cm3": 9.574, "youngs_modulus_gpa": 97.32, "mean_coordination": 11.8, "mean_bond_length_angstrom": 2.672, "formation_energy_ev_per_atom": -0.03, "bulk_modulus_gpa": 156.025, "shear_modulus_gpa": 34.856, "failures": [], "structure_from_the_learned_potential": {"cubic_cell_side_angstrom": 11.131, "positions_angstrom": {"B": [[3.196, 4.045, 1.054], [8.068, 1.645, 6.695], [5.427, 0.141, 1.647], [9.699, 2.419, 3.974], [5.759, 6.864, 0.649], [9.134, 0.267, 9.846], [0.085, 10.324, 5.708], [0.985, 1.703, 2.764], [5.046, 2.88, 5.538], [2.413, 0.771, 0.395], [2.543, 6.888, 5.771], [6.589, 6.062, 7.387], [6.441, 2.54, 10.346], [1.653, 1.708, 7.154], [2.714, 5.126, 5.665]], "Cu": [[9.332, 10.706, 0.55], [3.09, 6.232, 3.833], [0.179, 3.532, 3.413], [7.831, 5.031, 5.926], [9.499, 6.842, 6.345], [7.032, 5.475, 3.743], [8.336, 9.483, 9.747], [6.963, 2.795, 1.358], [9.329, 3.611, 1.701], [3.641, 6.072, 1.432], [3.363, 3.463, 9.669], [5.522, 9.719, 6.416], [5.933, 9.41, 9.382], [7.414, 0.455, 2.489], [3.282, 8.573, 1.918], [5.248, 7.61, 7.694], [10.238, 8.681, 4.758], [7.762, 1.456, 8.808], [4.145, 10.528, 8.239], [4.86, 5.431, 8.531], [0.311, 10.609, 3.274], [10.045, 1.296, 2.251], [0.175, 8.011, 2.719], [11.116, 0.952, 10.407], [9.24, 4.727, 3.888], [5.834, 1.234, 6.986], [4.961, 1.543, 9.241], [9.42, 3.235, 8.655], [6.533, 0.227, 4.944], [9.455, 9.375, 6.942], [2.109, 9.492, 9.187], [7.528, 9.417, 3.703], [10.845, 5.299, 7.643], [4.411, 7.889, 5.19], [9.478, 9.554, 2.494], [3.191, 8.6, 7.11], [7.874, 4.097, 10.386], [1.713, 10.683, 6.988], [1.596, 5.019, 2.143], [10.749, 9.728, 9.464], [7.538, 10.697, 7.348], [5.152, 1.572, 3.249], [1.382, 7.106, 0.971], [5.252, 4.224, 2.614], [8.498, 5.47, 8.195], [10.466, 5.804, 2.025], [7.589, 8.235, 7.827], [2.09, 5.211, 10.715], [0.858, 7.464, 9.817], [9.104, 2.088, 10.983], [1.157, 3.773, 6.113], [8.846, 7.253, 3.251], [9.693, 7.484, 8.88]], "Ta": [[5.02, 5.274, 5.667], [4.086, 10.461, 0.003], [4.304, 2.049, 0.71], [0.886, 3.214, 8.801], [5.412, 7.13, 2.894], [1.321, 2.712, 0.746], [7.787, 5.884, 1.299], [2.351, 0.996, 9.277], [9.716, 3.186, 6.07], [6.828, 0.45, 10.964], [9.656, 7.856, 0.363], [3.45, 3.206, 7.074], [5.029, 9.902, 3.442], [2.824, 0.355, 2.615], [0.813, 1.357, 5.02], [7.094, 6.837, 9.927]], "Zr": [[1.079, 9.874, 0.671], [3.831, 7.664, 10.339], [0.6, 8.237, 7.159], [5.342, 4.672, 11.013], [0.461, 5.988, 4.786], [3.739, 0.623, 5.572], [6.788, 8.987, 1.041], [7.209, 2.824, 4.389], [7.117, 7.637, 5.407], [2.064, 9.06, 4.452], [9.141, 0.23, 4.894], [10.384, 0.728, 7.728], [3.013, 3.328, 3.796], [6.564, 3.574, 7.837], [10.39, 5.192, 10.489], [2.363, 5.812, 7.974]]}}, "structure_relaxed_by_dft": {"cubic_cell_side_angstrom": 11.1, "positions_angstrom": {"B": [[3.18, 3.992, 1.05], [8.038, 1.609, 6.648], [5.46, 0.083, 1.698], [9.612, 2.542, 3.909], [5.728, 6.828, 0.616], [9.076, 0.249, 9.808], [0.082, 10.302, 5.639], [1.032, 1.753, 2.872], [4.988, 2.831, 5.476], [2.502, 0.746, 0.414], [2.53, 6.881, 5.775], [6.569, 6.026, 7.33], [6.454, 2.483, 10.349], [1.685, 1.693, 7.176], [2.706, 5.111, 5.642]], "Cu": [[9.294, 10.765, 0.573], [3.114, 6.221, 3.808], [0.164, 3.557, 3.355], [7.803, 5.03, 5.91], [9.522, 6.774, 6.301], [7.007, 5.464, 3.713], [8.357, 9.414, 9.758], [6.924, 2.829, 1.354], [9.248, 3.604, 1.809], [3.65, 6.028, 1.429], [3.336, 3.426, 9.686], [5.541, 9.67, 6.401], [5.923, 9.338, 9.393], [7.401, 0.484, 2.467], [3.209, 8.548, 1.862], [5.264, 7.577, 7.67], [10.225, 8.637, 4.694], [7.725, 1.465, 8.795], [4.198, 10.539, 8.24], [4.862, 5.379, 8.459], [0.321, 10.653, 3.312], [10.051, 1.325, 2.244], [0.175, 8.046, 2.647], [10.927, 1.098, 10.33], [9.243, 4.811, 3.958], [5.795, 1.205, 6.978], [4.926, 1.563, 9.229], [9.409, 3.205, 8.673], [6.507, 0.228, 4.945], [9.431, 9.332, 6.838], [2.17, 9.435, 9.15], [7.505, 9.439, 3.751], [10.851, 5.312, 7.639], [4.432, 7.829, 5.231], [9.453, 9.587, 2.481], [3.215, 8.628, 7.076], [7.797, 4.12, 10.255], [1.649, 10.649, 7.024], [1.575, 5.008, 2.089], [10.76, 9.742, 9.373], [7.551, 10.686, 7.312], [5.108, 1.551, 3.318], [1.407, 7.105, 0.931], [5.248, 4.206, 2.605], [8.501, 5.433, 8.175], [10.408, 5.812, 2.06], [7.58, 8.259, 7.796], [2.058, 5.159, 10.69], [0.88, 7.434, 9.758], [8.909, 2.119, 11.013], [1.167, 3.787, 6.164], [8.714, 7.327, 3.123], [9.691, 7.465, 8.832]], "Ta": [[5.022, 5.226, 5.581], [4.097, 10.34, 0.062], [4.351, 2.031, 0.793], [0.861, 3.178, 8.764], [5.409, 7.171, 2.863], [1.371, 2.594, 0.79], [7.761, 5.827, 1.244], [2.29, 0.926, 9.304], [9.647, 3.176, 6.061], [6.778, 0.357, 10.915], [9.679, 7.767, 0.394], [3.469, 3.17, 7.097], [4.96, 9.826, 3.509], [2.801, 0.375, 2.621], [0.785, 1.421, 5.076], [7.003, 6.767, 9.814]], "Zr": [[1.032, 9.968, 0.622], [3.86, 7.567, 10.268], [0.634, 8.227, 7.113], [5.293, 4.62, 10.942], [0.499, 5.987, 4.737], [3.662, 0.56, 5.624], [6.876, 8.921, 1.104], [7.153, 2.828, 4.393], [7.169, 7.604, 5.385], [2.074, 8.984, 4.387], [9.101, 0.266, 4.842], [10.291, 0.704, 7.67], [3.0, 3.333, 3.771], [6.543, 3.546, 7.72], [10.384, 5.151, 10.487], [2.386, 5.804, 7.96]]}}, "run_times": ["tight r²SCAN relaxation in our DFT code, 6 runs (100 atoms): 33 to 125 s each on 16 vCPUs (AMD EPYC).", "r²SCAN relaxations in our DFT code at a strain of each sign, 30 runs (100 atoms): 61 to 158 s each on 16 vCPUs (AMD EPYC, Intel Xeon)."]}